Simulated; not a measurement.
{"formula": "Ba2SrSc2O6", "space_group": "I4/mmm", "property": "band gap under pressure", "method": {"name": "r²SCAN, from cells of slightly less and more volume with the shape and atoms relaxed, at 0 K", "program": "dft", "known_error": "In our tests of r²SCAN on nine mostly stiff crystals without moments, the gap's dE/d ln V was on average 1.0 eV from the measured one and its dE/dP 7 meV per GPa, though a soft crystal's error per GPa can be many times that."}, "notes": ["The remaining notes are on the crystal's structure and ground state.", "The gap in r²SCAN is typically 20 to 30% too narrow, by our tests."], "structure": {"cell": {"a": 4.109, "c": 20.813}, "sites": [["Ba", "4e", 0, 0, 0.1801], ["Sr", "2a", 0, 0, 0], ["Sc", "4e", 0, 0, 0.4031], ["O", "4e", 0, 0, 0.3082], ["O", "8g", 0, 0.5, 0.079]], "relaxed_in": "r²SCAN", "starting_structure": "a calculated one from the Open Quantum Materials Database"}, "values": {"gap_slope_with_pressure_meV_per_GPa": 13.4, "gap_slope_with_log_volume_eV": -1.41, "least_direct_gap_slope_with_log_volume_eV": -1.41, "hydrostatic_bulk_modulus_GPa": 105}, "ground_state": {"method": "r²SCAN", "program": "dft", "energy_above_hull_meV_per_atom": 0, "band_gap_eV": 3.03, "magnetic_order": "none"}, "notes_on_the_results": {"notes": ["With 2% less and more volume (steps of 0.02 in ln V), and the shape and atoms relaxed, the pressure changes by +2.21 and −2.00 GPa, which is a bulk modulus of 105 GPa. Each 1% of volume changes a by 0.28% and c by 0.43%.", "The r²SCAN gap changes by +29 meV when squeezed and by −27 meV when stretched, so dE/d ln V is −1.41 eV and dE/dP is 13.4 meV per GPa.", "The gap stays direct, so the least direct gap has nearly the same slope."]}, "run_times": {"this_property": ["r²SCAN relaxation in a fixed cell, 5 runs (11 atoms, 243 k-points): from 6 s (2 steps) to 12 s (5 steps) on 16 vCPUs (AMD EPYC), summing to 41 s.", "r²SCAN single point with band energies, 3 runs (11 atoms, 64 k-points, bands at 27 k-points): 6 to 7 s each on 4 vCPUs (AMD EPYC), summing to 19 s.", "Together these used 12 vCPU-minutes."]}}